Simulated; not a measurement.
{"formula": "CrCoRu2", "space_group": "P4/mmm", "property": "magnetocrystalline anisotropy and orbital moments", "method": {"name": "r²SCAN with spin–orbit coupling, in the projected form, by second variation, summed by tetrahedra, without the spins' canting", "program": "dft", "known_error": "On 20 ferromagnetic metals in our tests, given their measured structures and orders, it had the measured easy direction for 16 and the anisotropy constant within a factor of two for 10, but another order can reverse its sign. r²SCAN has no unique form for spins that can tilt. On 60 random magnets with small cells, in the DFT code but with smearing, older PAW data and coarser k-meshes, the spin–orbit part in its multicollinear form, which we trust less, differed from the projected form's by a median of 21%, and had the other sign for 6."}, "notes": ["In the calculated order, spins are opposed in all of the Co–Cr pairs at 2.67 Å and in none of the Co–Co pairs at 3.59 Å. The real crystal's pattern can be another.", "The anisotropy is for 0 K, and includes the dipolar energy. We haven't tested the orbital moments against measurements.", "The remaining notes are on the crystal's structure and ground state.", "r²SCAN puts the magnetic metals Cr, Fe and Co too low in energy beside many of their compounds, so one that has been made can seem unstable, most of all where that element is among its competing phases.", "r²SCAN can give a metal moments that are too large, or that the real one lacks, and can choose the wrong order."], "caution": "The crystal's structure or ground state is in some doubt; see the notes after the results.", "structure": {"cell": {"a": 3.775, "c": 3.59}, "sites": [["Cr", "1a", 0, 0, 0], ["Co", "1c", 0.5, 0.5, 0], ["Ru", "2e", 0, 0.5, 0.5]], "relaxed_in": "r²SCAN", "starting_structure": "a calculated one from the Alexandria database"}, "values": {"anisotropy_constant_MJ_per_m3": 1.74, "anisotropy_energy_meV_per_magnetic_atom": 0.28, "easy_axis": "c", "direction_is_clear_of_the_k_point_error": true, "spin_magnetisation_T": 0.09, "orbital_moments_μB": {"spins along c": {"Cr": 0.003, "Co": 0.066, "Ru": 0.048}, "spins along a": {"Cr": -0.003, "Co": 0.071, "Ru": 0.042}}}, "ground_state": {"method": "r²SCAN", "program": "dft", "energy_above_hull_meV_per_atom": 128, "magnetic_order": "ferrimagnetic"}, "notes_on_the_results": {"notes": ["Spin–orbit coupling is added to the collinear state by second variation. In r²SCAN the spin moments within atomic spheres are Cr −2.57, Co 1.56, Ru 0.79 μB. The magnetic atoms are taken to be those of Cr and Co.", "The easy axis is c. Spins at right angles to it, along a, cost 0.279 meV per magnetic atom more, so K = 1.74 MJ/m³, to within about 0.09 from the k-points and how they are summed.", "In meV per magnetic atom, the energy along a less that along c is made of +0.258 from spin–orbit coupling in second variation with smearing, +0.002 from removing the smearing and +0.018 from the dipolar fields between the atoms (without a sample's shape). Half the change in each element's spin–orbit energy is Cr −0.007, Co −0.021, Ru +0.280. That splits what two elements cause together equally between them, and would add up to the first part if second order were exact.", "Orbital moments are means over a site's atoms, projected on orthogonalised (Löwdin) atomic orbitals, in second variation, and positive where parallel to the atom's spin.", "The anisotropy field 2|K|/M would be 47.8 T and the hardness 16.14, but no field, magnetic hardness or energy product is given as a value where μ₀M is under 0.2 T.", "The dipolar part is summed over the spin density of the run without spin–orbit coupling. It leaves out each atom's field on itself, taking an atom to be all the points that lie nearest to it.", "In its projected form, r²SCAN sees the spin density only along the direction that is being tested, so a tilt of the spins away from that direction has no exchange field. Symmetry lets the spins cant when they lie along some of these directions. The projected form leaves out the energy of that canting, which can exceed the whole anisotropy, and reverse its sign.", "The finest k-mesh has 5,488 points. The directions' energies are summed on it by tetrahedra, which have no smearing but converge more slowly with the k-mesh. The density, the spin and orbital moments and the elements' shares have a Gaussian smearing of 0.1 eV. The PAW data and the cutoff, of 561 eV, are the defaults of the DFT code.", "The remaining notes are on the crystal's structure and ground state.", "The ground state leaves out spin–orbit coupling, which is strong on Ru, and can change or remove the moments, and with them the order and any gap."]}, "run_times": {"this_property": ["r²SCAN single point (4 atoms, 686 k-points, spin-polarised): 18 s on 4 vCPUs (Intel Xeon).", "NumPy and SciPy, dipolar sum over the spin density: 2 s on 4 vCPUs (Intel Xeon).", "r²SCAN single point with force-theorem magnetic anisotropy, continued from the converged state (4 atoms, 686 k-points, 5,488-point k-mesh for the non-self-consistent bands, spin-polarised): 2.0 min on 4 vCPUs (Intel Xeon).", "Together these used 9.3 vCPU-minutes."]}}